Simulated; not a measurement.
{"formula": "MoC", "space_group": "P6_3/mmc", "property": "relaxed structure and ground state", "method": {"name": "r²SCAN+D4", "program": "dft", "in_general": "The crystal is relaxed with density functional theory in a plane-wave PAW code, using r²SCAN+D4, with spin. That is r²SCAN, a meta-GGA functional, with the D4 correction for dispersion forces. DFT starts from a learned potential's guess (PET-MAD or PET-OMat) where that lies near the starting structure, and from the starting structure too where the guess goes far. A few collinear magnetic orders are tried wherever a moment survives, and the relaxation keeps the starting symmetry unless such an order lowers it. All this is at 0 K, for perfectly ordered crystals, without zero-point energy, spin–orbit coupling or a Hubbard U. D4 adds an attraction between pairs of atoms, whose strength goes by their elements, their numbers of neighbours and their estimated charges, and a term for triples. For many elements the pairs' strength can change abruptly with the number of neighbours, which put steps of up to 40 meV per atom in the energies of their measured crystals as we scaled the cells. Such steps turned up with Be, Na, Mg, K, Ca, Cr, Mn, Fe, Co, Ni, Rb, Sr, Tc, Ru, Pd, In, Sn, Cs, Ba, Eu, Re, Os, Tl and Pb, though seldom with some of them. Smaller ones, of up to about 7 meV per atom, also turned up with some of the other elements, most often Mo and W."}, "values": {"volume_Å3_per_atom": 10.38, "density_g_per_cm3": 8.63, "formation_energy_eV_per_atom": 0.041, "band_gap_eV": 0.0, "magnetic_order": "none"}, "structure": {"cell": {"a": 3.009, "c": 10.591}, "sites": [["Mo", "4f", "1/3", "2/3", 0.6198], ["C", "2a", 0, 0, 0], ["C", "2c", "1/3", "2/3", 0.25]], "relaxed_in": "r²SCAN+D4", "starting_structure": "a calculated one from the Materials Project", "before_relaxation": {"space_group": "P6_3/mmc", "cell": {"a": 2.993, "c": 10.93}, "sites": [["Mo", "4f", "1/3", "2/3", 0.6212], ["C", "2a", 0, 0, 0], ["C", "2c", "1/3", "2/3", 0.25]]}}, "notes_on_the_results": {"notes": ["Relaxed MoC: space group P6_3/mmc, 8 atoms in the primitive cell, 10.38 Å³ per atom, 8.63 g/cm³", "Neighbours: Mo has 6 C (3 at 2.15 and 3 at 2.22 Å) and 10 Mo (1 at 2.76, 6 at 3.01 and 3 at 3.08 Å) [MoC₆ octahedron, angles 85 to 93°]. C1 has 6 Mo at 2.15 Å. C2 has 6 Mo at 2.22 Å.", "DFT ends in this structure both from the starting structure and from a learned potential's guess.", "Formation energy: 0.041 eV per atom, from bcc Mo (space group Im-3m) and graphite (space group P6_3/mmc).", "Magnetism: no moments. No lower state came from starting with parallel or opposed spins.", "Band gap (r²SCAN+D4): none, so it is a metal. The density of states at the Fermi level, averaged over about 0.1 eV, is 0.66 per eV per atom."]}, "run_times": {"this_calculation": ["The learned potential PET-MAD, first guess at the structure, which DFT may not use (8 atoms): 12 s on 4 vCPUs (AMD EPYC).", "r²SCAN+D4 single point, 10 runs (8 atoms): from 3 s (576 k-points, light settings) to 7 s (576 k-points, spin-polarised, light settings) on 4 vCPUs (AMD EPYC), summing to 49 s.", "r²SCAN+D4 single point, 2 runs (16 atoms, 288 k-points, spin-polarised, light settings): 6 to 21 s each on 16 vCPUs (AMD EPYC).", "r²SCAN+D4 relaxation, 2 runs (8 atoms): 4 s (243 k-points, 6 steps) and 8 s (576 k-points, 9 steps) on 4 vCPUs (AMD EPYC).", "r²SCAN+D4 relaxation (8 atoms, 1,280 k-points, 6 steps): 7 s on 16 vCPUs (Intel Xeon).", "r²SCAN+D4 single point with band energies (8 atoms, 676 k-points, bands at 226 k-points): 7 s on 4 vCPUs (AMD EPYC).", "Together these used 14 vCPU-minutes."]}}